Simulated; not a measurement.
{"material": "amorphous SiO₂/largely crystalline HfO₂ with an oxide layer of 50% Sm and 50% Te", "family": "dipole layers between amorphous silica and largely crystalline hafnia", "design": {"dopant": "Sm", "codopant": "Te", "share": 50}, "added_cations_1e14_per_cm2": {"Sm": 3.63, "Te": 3.63}, "method": "Learned potentials made this structure. NEP89 quenched the two films, and PET-MAD relaxed them, and then, with every mass set to 25 u, melted the middle of the stack at 5000 K, held it at 3200 K for 4.5 ps, cooled it to 1400 K in 9 ps and then to 100 K, and relaxed it. r²SCAN in our DFT code at 500 eV (PAW, Γ point, dipole correction) then relaxed it for up to 12 steps, towards 0.12 eV/Å. Atoms tagged 0 stayed where the potentials put them, and those tagged 2 moved as one body. The undoped stacks' and crystalline oxides' values were calculated beforehand in our DFT code, with the same PAW files. A threshold shift is the vacuum step of a blank, which is the same stack with a layer of HfO₂, less this stack's. The learned potential is poor for open 4f shells, so it melted Y in place of Sm, and only the DFT relaxation tells the two apart. There Sm is trivalent, with its 4f electrons held in the core, so their levels are left out of the gap.", "check_against_measurements": "This method missed its check: for six elements, differences between mean shifts were 0.32 V off, where 0.25 was allowed and predicting no change gives 0.44. That supports a large change's direction, and not its size. The other quantities are unchecked. No measured shift was compared for Sm. No measured shift was compared for Te.", "limits": "There is no silicon channel, gate metal or fixed charge, and the layer was put at the interface by hand. The potentials have no explicit long-range electrostatics. PET-MAD's energies favour large dipoles more than r²SCAN's do, so it probably exaggerates differences between layers. The slab's free faces can set its gap. The melt's height is fixed by an assumed volume for each oxide, which the added thickness mostly repeats.", "note": "This is one small glass. Its step scatters from glass to glass by 0.6 to 1.2 V, depending on the layer, so only the mean of many is a prediction. A state's shares are as our DFT code divides it among the atoms, and another division would give other shares.", "caution": "Some of these results are doubtful; see the notes after them.", "zero_of_the_shifts": "The blank only adds HfO₂ to HfO₂, which should shift nothing, yet its vacuum step lies 0.26 ± 0.05 V from that of the stack with no layer, for an unknown cause. So the zero of these shifts is unsure by about that much, and those from the blank were mostly more negative than the measured ones.", "threshold_shift_of_all_cells_V": {"mean": -0.492, "standard_error": 0.078, "cells": 128, "mean_from_the_stack_with_no_layer": -0.228}, "r2SCAN": {"vacuum_step_hafnia_less_silica_eV": -1.107, "slab_gap_eV": 3.68, "highest_filled_state_shares": {"O": 0.88, "Si": 0.0, "Hf": 0.03, "Te": 0.09, "Sm": 0.0}, "lowest_empty_state_shares": {"O": 0.44, "Si": 0.0, "Hf": 0.09, "Te": 0.42, "Sm": 0.04}, "threshold_shift_V": -0.82, "largest_force_left_eV_per_angstrom": 0.106, "dopants": {"Sm": {"effective_coordination_number": 5.98, "oxygen_bond_angstrom": 2.352, "share_of_its_oxygens_on_Si": 0.26, "share_of_its_oxygens_on_Hf": 0.61}, "Te": {"effective_coordination_number": 3.65, "oxygen_bond_angstrom": 1.95, "share_of_its_oxygens_on_Si": 0.07, "share_of_its_oxygens_on_Hf": 0.64}}, "Si_O_Si_bridges": 44, "oxygens_on_one_Si": 8, "O_O_bonds": 0}, "structure_from_the_learned_potentials": {"cell_angstrom": [10.5, 10.5, 30.0], "elements": "O O O O Si O O Si Si Si O O Si O O O O Si Si O O O O O Si Si O Si O O O O O Si Si Si O Si Si Si Si O O O O O O Si O O O O O O O O O O Si Si Si O O Si O O Si O O O Si O O O O O Hf O O Hf O O O O Hf O O O O O O O Hf O Hf O Hf O O Hf O O Hf Hf Hf Hf O Hf Hf O O Hf O O Hf O O O O O O Hf Hf O Hf O O O O O Hf Hf Hf O O Hf O Hf O O Hf O O O O Te Sm O O Sm O O O O O Te O Te O O Sm O Te O O Sm", "tags": "1011010000011000100100010110010101111111100011011001010111101110100100012111122221221221111122111222111211122112121221212111211212122222122112221111111111111111111111", "positions_angstrom": [[2.858, 7.756, 9.258], [8.428, 9.501, 7.54], [1.369, 2.347, 9.607], [5.095, 5.666, 20.203], [6.46, 1.243, 6.063], [8.772, 2.42, 18.693], [7.334, 5.438, 5.78], [0.918, 10.482, 6.578], [5.293, 10.36, 8.308], [8.407, 6.592, 6.239], [3.147, 2.494, 6.146], [9.384, 8.511, 12.16], [6.548, 7.998, 11.158], [2.041, 4.934, 6.117], [6.105, 4.55, 8.03], [6.341, 0.931, 7.656], [5.26, 10.474, 9.887], [0.314, 2.493, 8.39], [7.405, 8.448, 8.235], [1.066, 9.859, 11.793], [0.814, 1.424, 7.3], [8.409, 8.034, 5.408], [5.873, 8.886, 7.847], [4.41, 5.421, 9.96], [0.693, 5.272, 6.984], [5.174, 10.425, 11.486], [5.437, 1.397, 12.093], [3.574, 0.929, 6.192], [9.287, 2.164, 8.783], [5.31, 2.973, 10.072], [3.861, 0.274, 7.667], [3.668, 10.016, 11.889], [2.281, 0.068, 5.679], [10.273, 9.261, 11.027], [7.962, 6.643, 17.439], [1.413, 5.563, 12.242], [7.441, 6.84, 11.908], [1.308, 7.897, 8.679], [9.05, 1.577, 10.325], [9.054, 6.963, 12.568], [2.292, 0.134, 12.494], [7.872, 6.982, 7.731], [10.147, 10.115, 5.629], [5.003, 0.852, 5.393], [6.296, 9.371, 12.038], [0.256, 8.193, 9.892], [0.218, 3.897, 7.649], [6.237, 2.652, 11.387], [2.076, 1.72, 12.142], [9.927, 5.966, 6.213], [1.153, 6.205, 8.212], [4.991, 7.6, 10.898], [7.592, 0.254, 5.403], [2.696, 9.224, 16.33], [3.555, 4.084, 8.157], [7.573, 1.947, 10.789], [2.551, 6.54, 11.542], [6.435, 3.829, 12.434], [1.135, 2.643, 11.184], [6.264, 4.364, 6.398], [3.662, 6.796, 10.371], [9.409, 10.489, 10.39], [10.385, 6.151, 12.04], [4.898, 4.13, 9.071], [10.056, 2.297, 11.414], [6.743, 2.852, 5.949], [3.355, 4.049, 6.531], [1.459, 4.18, 11.392], [0.94, 9.397, 7.781], [4.732, 4.597, 5.843], [8.635, 9.6, 5.93], [7.408, 8.399, 9.846], [4.546, 9.548, 22.791], [3.131, 0.65, 21.008], [1.442, 5.93, 18.819], [4.122, 4.519, 17.678], [7.054, 5.978, 20.214], [7.314, 0.801, 24.551], [2.017, 9.546, 22.585], [0.774, 2.548, 24.173], [7.314, 7.804, 24.563], [8.863, 6.076, 18.72], [7.314, 4.297, 24.557], [4.871, 4.302, 24.6], [4.71, 3.711, 19.368], [4.871, 7.796, 24.602], [4.55, 2.55, 22.786], [4.651, 0.169, 17.798], [0.551, 4.098, 20.554], [8.356, 4.502, 20.92], [0.911, 7.4, 20.712], [6.851, 1.404, 16.506], [6.019, 2.548, 24.18], [9.793, 9.547, 22.794], [7.77, 3.336, 17.052], [4.179, 2.402, 15.66], [7.666, 2.624, 20.368], [4.872, 0.8, 24.602], [7.266, 6.057, 22.602], [6.018, 9.548, 24.183], [10.04, 9.377, 19.692], [8.282, 7.534, 20.866], [10.045, 0.748, 18.768], [0.769, 6.048, 24.176], [1.79, 2.484, 20.333], [1.42, 9.437, 20.604], [0.586, 0.884, 20.63], [3.431, 7.798, 23.071], [6.014, 6.049, 24.183], [3.238, 4.179, 20.799], [3.561, 7.324, 18.5], [8.678, 7.8, 23.084], [2.195, 9.732, 18.791], [7.264, 9.55, 22.598], [4.8, 6.326, 17.023], [4.548, 6.05, 22.783], [10.127, 4.302, 24.604], [8.144, 10.386, 18.465], [2.068, 7.801, 24.549], [8.453, 0.855, 20.955], [9.794, 6.052, 22.79], [2.901, 6.299, 20.301], [8.01, 9.492, 20.275], [0.134, 0.405, 16.716], [3.434, 4.299, 23.068], [6.494, 6.736, 18.274], [3.482, 2.157, 19.024], [2.021, 2.551, 22.585], [6.086, 9.393, 19.725], [2.068, 4.295, 24.542], [4.642, 0.29, 19.72], [3.436, 0.798, 23.068], [8.682, 4.3, 23.083], [10.128, 0.8, 24.602], [9.797, 2.552, 22.79], [0.773, 9.546, 24.175], [1.634, 2.502, 15.633], [8.685, 0.8, 23.08], [2.068, 0.796, 24.539], [3.34, 8.053, 21.012], [10.324, 5.837, 20.14], [2.018, 6.055, 22.589], [10.125, 7.796, 24.607], [7.27, 2.554, 22.596], [1.074, 2.074, 18.464], [0.025, 1.635, 15.279], [2.681, 1.019, 17.203], [2.724, 6.506, 16.273], [6.757, 4.007, 18.904], [2.949, 4.413, 15.345], [9.447, 2.958, 16.045], [2.431, 10.403, 14.093], [1.838, 5.218, 13.743], [8.167, 8.065, 16.816], [8.673, 6.432, 14.008], [1.916, 7.726, 17.556], [6.753, 3.494, 15.279], [5.794, 1.819, 14.9], [4.913, 5.521, 15.174], [5.799, 1.947, 20.119], [6.836, 5.29, 14.051], [5.154, 10.298, 15.078], [3.86, 8.931, 14.829], [7.755, 5.339, 16.491], [5.146, 8.101, 16.143], [6.553, 9.668, 17.159]]}, "structure_after_r2SCAN": {"cell_angstrom": [10.5, 10.5, 30.0], "elements": "O O O O Si O O Si Si Si O O Si O O O O Si Si O O O O O Si Si O Si O O O O O Si Si Si O Si Si Si Si O O O O O O Si O O O O O O O O O O Si Si Si O O Si O O Si O O O Si O O O O O Hf O O Hf O O O O Hf O O O O O O O Hf O Hf O Hf O O Hf O O Hf Hf Hf Hf O Hf Hf O O Hf O O Hf O O O O O O Hf Hf O Hf O O O O O Hf Hf Hf O O Hf O Hf O O Hf O O O O Te Sm O O Sm O O O O O Te O Te O O Sm O Te O O Sm", "tags": "1011010000011000100100010110010101111111100011011001010111101110100100012111122221221221111122111222111211122112121221212111211212122222122112221111111111111111111111", "positions_angstrom": [[2.887, 7.779, 9.172], [8.428, 9.501, 7.54], [1.376, 2.359, 9.596], [4.9, 5.803, 20.21], [6.46, 1.243, 6.063], [8.588, 2.535, 18.739], [7.334, 5.438, 5.78], [0.918, 10.482, 6.578], [5.293, 10.36, 8.308], [8.407, 6.592, 6.239], [3.147, 2.494, 6.146], [9.39, 8.561, 12.143], [6.534, 8.032, 11.135], [2.041, 4.934, 6.117], [6.105, 4.55, 8.03], [6.341, 0.931, 7.656], [5.25, 10.479, 9.888], [0.314, 2.493, 8.39], [7.405, 8.448, 8.235], [1.072, 9.913, 11.762], [0.814, 1.424, 7.3], [8.409, 8.034, 5.408], [5.873, 8.886, 7.847], [4.418, 5.432, 9.951], [0.693, 5.272, 6.984], [5.16, 10.445, 11.489], [5.44, 1.411, 12.092], [3.574, 0.929, 6.192], [9.287, 2.164, 8.783], [5.324, 2.982, 10.072], [3.861, 0.274, 7.667], [3.658, 10.053, 11.915], [2.281, 0.068, 5.679], [10.29, 9.292, 11.005], [7.824, 6.745, 17.47], [1.359, 5.646, 12.136], [7.428, 6.89, 11.898], [1.315, 7.907, 8.661], [9.056, 1.592, 10.323], [9.045, 7.013, 12.535], [2.276, 0.202, 12.478], [7.872, 6.982, 7.731], [10.147, 10.115, 5.629], [5.003, 0.852, 5.393], [6.276, 9.383, 12.037], [0.288, 8.208, 9.892], [0.218, 3.897, 7.649], [6.245, 2.658, 11.39], [2.094, 1.783, 12.112], [9.927, 5.966, 6.213], [1.153, 6.205, 8.212], [4.987, 7.636, 10.833], [7.592, 0.254, 5.403], [2.519, 9.33, 16.325], [3.555, 4.084, 8.157], [7.58, 1.939, 10.804], [2.511, 6.592, 11.428], [6.443, 3.837, 12.433], [1.135, 2.688, 11.162], [6.264, 4.364, 6.398], [3.664, 6.822, 10.301], [9.42, 10.508, 10.361], [10.32, 6.185, 11.916], [4.898, 4.13, 9.071], [10.062, 2.325, 11.403], [6.743, 2.852, 5.949], [3.355, 4.049, 6.531], [1.442, 4.229, 11.352], [0.94, 9.397, 7.781], [4.732, 4.597, 5.843], [8.635, 9.6, 5.93], [7.428, 8.426, 9.844], [4.318, 9.67, 22.831], [2.917, 0.744, 21.037], [1.21, 6.128, 18.871], [3.93, 4.633, 17.724], [6.859, 6.105, 20.237], [7.087, 0.924, 24.591], [1.789, 9.669, 22.625], [0.547, 2.671, 24.214], [7.087, 7.927, 24.603], [8.671, 6.18, 18.781], [7.087, 4.42, 24.597], [4.644, 4.425, 24.64], [4.513, 3.836, 19.409], [4.643, 7.919, 24.642], [4.322, 2.673, 22.826], [4.452, 0.275, 17.865], [0.37, 4.265, 20.6], [8.149, 4.628, 20.964], [0.698, 7.55, 20.789], [6.664, 1.539, 16.56], [5.792, 2.671, 24.22], [9.565, 9.67, 22.834], [7.59, 3.453, 17.106], [4.023, 2.491, 15.68], [7.478, 2.745, 20.407], [4.645, 0.923, 24.642], [7.038, 6.18, 22.642], [5.79, 9.67, 24.223], [9.836, 9.506, 19.754], [8.1, 7.645, 20.904], [9.865, 0.863, 18.786], [0.542, 6.171, 24.216], [1.581, 2.634, 20.357], [1.214, 9.57, 20.646], [0.386, 1.029, 20.646], [3.204, 7.921, 23.111], [5.786, 6.172, 24.223], [3.045, 4.317, 20.834], [3.342, 7.459, 18.519], [8.451, 7.923, 23.124], [1.925, 9.802, 18.79], [7.037, 9.672, 22.638], [4.608, 6.451, 17.074], [4.321, 6.173, 22.823], [9.899, 4.425, 24.644], [7.974, 10.525, 18.529], [1.84, 7.924, 24.589], [8.239, 0.984, 21.009], [9.567, 6.175, 22.83], [2.691, 6.434, 20.325], [7.826, 9.623, 20.327], [-0.077, 0.536, 16.728], [3.207, 4.422, 23.108], [6.337, 6.875, 18.27], [3.289, 2.282, 19.085], [1.794, 2.674, 22.625], [5.903, 9.524, 19.786], [1.84, 4.418, 24.582], [4.457, 0.421, 19.772], [3.209, 0.921, 23.108], [8.455, 4.423, 23.123], [9.9, 0.923, 24.643], [9.57, 2.675, 22.83], [0.545, 9.669, 24.215], [1.37, 2.582, 15.51], [8.457, 0.922, 23.12], [1.84, 0.919, 24.579], [3.134, 8.18, 21.042], [10.094, 5.996, 20.244], [1.791, 6.178, 22.629], [9.898, 7.919, 24.647], [7.042, 2.677, 22.636], [0.867, 2.245, 18.489], [-0.249, 1.724, 15.276], [2.474, 1.144, 17.169], [2.542, 6.633, 16.309], [6.566, 4.135, 18.938], [2.743, 4.531, 15.354], [9.255, 3.075, 16.073], [2.352, 10.503, 14.081], [1.746, 5.401, 13.655], [8.072, 8.143, 16.817], [8.707, 6.514, 13.994], [1.697, 7.854, 17.563], [6.538, 3.614, 15.341], [5.641, 1.933, 14.942], [4.771, 5.655, 15.236], [5.613, 2.076, 20.154], [6.745, 5.429, 14.05], [4.989, 10.406, 15.085], [3.691, 9.041, 14.846], [7.639, 5.436, 16.522], [4.944, 8.195, 16.155], [6.382, 9.751, 17.186]]}, "notes_on_the_results": {"known_limit": "Where our DFT code holds a lanthanide's 4f shell in the core, it uses pslibrary's PAW files with an added f projector. That projector was set by agreement with VASP, so a repeat in VASP isn't wholly independent. "}, "run_times": ["melt and quench of 2 cells with the learned potential PET-MAD, 64 runs (166 atoms): 2,149 to 7,914 s each on 4 vCPUs (AMD EPYC, Intel Xeon).", "r²SCAN relaxation in our DFT code, 128 runs (166 atoms): 129 to 959 s each on 16 vCPUs (AMD EPYC, Intel Xeon).", "HSE06 single point in our DFT code, 4 runs (166 atoms): 522 to 1,186 s each on 16 vCPUs (AMD EPYC, Intel Xeon)."]}